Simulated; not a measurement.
{"formula": "AuSbSe", "space_group": "Pca2_1", "property": "Mössbauer parameters", "of": {"nucleus": "197Au"}, "method": {"name": "r²SCAN+rVV10", "program": "dft", "known_error": "Those of linear gold(I) were 11 to 38% too small, and those of square-planar gold(III) up to 1.9 mm/s off, most of all where the measured one is near zero."}, "notes": ["Spin–orbit coupling is left out, which can move the gradients at and beside Au and Sb. In our tests it moved some heavy elements' by next to nothing, and Bi's in Bi₂Se₃ by over half.", "The line was fitted to shifts from −1.47 to +2.45 mm/s, so one outside that range may be further off.", "The remaining notes are on the crystal's structure and ground state.", "Without spin–orbit coupling, a narrow gap in r²SCAN+rVV10 of a compound of Sb, Te, Hg or Tl can be too wide as well as too narrow."], "caution": "The crystal's structure or ground state is in some doubt; see the notes after the results.", "values": {"sites": {"Au": {"isomer_shift_mm_per_s": null, "quadrupole_splitting_mm_per_s": 2.64, "Vzz_1e21_V_per_m2": 24.6, "asymmetry": 0.26, "Vzz_axis": "at 89° to its shortest bond (to Se)"}}}, "structure": {"cell": {"a": 8.351, "b": 6.231, "c": 6.003}, "sites": [["Au", "4a", 0.0037, 0.2469, 0], ["Sb", "4a", 0.1064, 0.3674, 0.4002], ["Se", "4a", 0.1006, 0.8681, 0.1133]], "relaxed_in": "r²SCAN+rVV10", "starting_structure": "a calculated one from the Alexandria database"}, "ground_state": {"method": "r²SCAN+rVV10", "program": "dft", "energy_above_hull_meV_per_atom": 31, "magnetic_order": "none"}, "notes_on_the_results": {"notes": ["The parameters are for atoms at rest. Velocities are for the γ ray of 77.3 keV. The splitting has the sign of eQVzz, for the ground level's tabulated quadrupole moment Q of +547 mb (Stone, IAEA, INDC(NDS)-0833, 2021).", "At Au the isomer shift comes out as +2.57 mm/s.", "By Löwdin's projections in the DFT code, Au's d orbitals hold 9.57 electrons, and dxy + dx²−y² − (dxz + dyz)/2 − dz² is −0.26, with z along the axis of Vzz. These counts move charge from anions to cations, so they compare only between sites with like neighbours, and to about 0.03 electron. A positive imbalance makes Vzz more positive, but uneven p orbitals, which aren't counted, often outweigh it.", "The isomer shift is against a source in Pt, from the density at the nucleus by a straight line that is fitted to the measured shifts of 12 sites. It misses those by nearly a fifth of their range, so the shift isn't given as a value.", "The remaining notes are on the crystal's structure and ground state.", "Another structure of this formula, one built by analogy with a form of AuSbTe, in space group C2/c, lies 30 meV per atom below the crystal."]}, "run_times": {"this_property": ["r²SCAN+rVV10 single point with electric field gradients (12 atoms, 108 k-points): 53 s on 4 vCPUs (Intel Xeon).", "r²SCAN+rVV10 single point (12 atoms, 108 k-points): 37 s on 4 vCPUs (AMD EPYC).", "Together these used 6.0 vCPU-minutes."]}}